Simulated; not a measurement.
{"formula": "Ba8NiCu2", "space_group": "C2/m", "property": "relaxed structure and formation energy", "method": {"name": "r²SCAN+rVV10", "program": "dft", "known_error": "On crystals of molecules or chains in our tests, it missed measured formation enthalpies by 0.07 eV per atom and volumes by 3% on average. Its competing phases and elements may have used any of our builds. Put on one zero, their energies agreed within 0.13 meV per atom in nine of ten, but about one magnetic run in fifty ended in another state."}, "notes": ["A learned potential took the relaxation's first steps, and DFT finished it. No distortion of lower symmetry was looked for, except any that an order of spins or orbitals brings, so the crystal may be unstable against one.", "The hull is built from a list of measured and predicted phases of these elements, in the same method. Most of those were relaxed by a learned potential and then loosely by DFT, which in a few left the potential's cell as it was.", "In our tests the cohesive energies of 22 transition metals missed by 0.4 eV per atom on average, and a compound carries its elements' errors in proportion.", "The states at the Fermi level are averaged over about 0.1 eV.", "A label such as Ba1 counts that element's sites, in the structure's order.", "The formation energy is relative to bcc Ba, ferromagnetic fcc Ni and fcc Cu.", "Our list of phases has no other structure of this formula, so none was compared.", "r²SCAN+rVV10 can give a metal moments that are too large, or that the real one lacks, and can choose the wrong order."], "caution": "Some of these results are doubtful; see the notes after them.", "structure": {"cell": {"a": 14.889, "b": 8.488, "c": 8.367, "beta": 91.42}, "sites": [["Ba", "4i", 0.198, 0, 0.8883], ["Ba", "4i", 0.2844, 0, 0.403], ["Ba", "8j", 0.0364, 0.2462, 0.2483], ["Ni", "2a", 0, 0, 0], ["Cu", "4i", 0.079, 0, 0.5402]], "relaxed_in": "r²SCAN+rVV10", "before_relaxation": {"source": "a calculated one from the Alexandria database", "space_group": "C2/m", "cell": {"a": 15.012, "b": 8.535, "c": 8.518, "beta": 90.28}, "sites": [["Ba", "4i", 0.1969, 0, 0.8851], ["Ba", "4i", 0.2869, 0, 0.3973], ["Ba", "8j", 0.0392, 0.2449, 0.2491], ["Ni", "2a", 0, 0, 0], ["Cu", "4i", 0.0809, 0, 0.5401]]}}, "values": {"formation_energy_eV_per_atom": 0.061, "energy_above_hull_meV_per_atom": 67, "cohesive_energy_eV_per_atom": 2.76, "band_gap_eV": 0.0, "states_at_fermi_level_per_eV_per_atom": 0.73, "unenhanced_sommerfeld_coefficient_mJ_per_K2_per_mol_of_atoms": 1.73, "density_g_per_cm3": 4.04, "volume_Å3_per_atom": 48.05, "magnetic_order": "ferromagnetic", "kind_of_order_is_decided_in_this_method": false, "net_moment_μB_per_formula_unit": 0.42, "dimensions_of_bonding": 1, "is_polar": false, "nearest_neighbours_Å": {"Cu–Cu": 2.43, "Ba–Ni": 2.99, "Ba–Cu": 3.26}, "neighbours": {"Ba1": "1 Ni at 3.11 Å and 1 Cu at 3.37 Å (Ni–Ba–Cu 77°)", "Ba2": "1 Cu at 3.29 Å", "Ba3": "1 Ni at 2.99 Å and 2 Cu at 3.26 Å", "Ni": "6 Ba (4 at 2.99 and 2 at 3.11 Å) [octahedron]", "Cu": "1 Cu at 2.43 Å and 6 Ba (4 at 3.26, 1 at 3.29 and 1 at 3.37 Å)"}, "lowest_mixture_of_other_formulas": [{"formula": "Ba", "share_of_atoms": 0.545}, {"formula": "BaCu", "space_group": "P6_3/mmc", "share_of_atoms": 0.364, "formation_energy_eV_per_atom": -0.016, "structure_is_from": "the Materials Project"}, {"formula": "Ni", "share_of_atoms": 0.091}], "energy_above_that_mixture_meV_per_atom": 67}, "notes_on_the_results": {"notes": ["The strongest bonds, judged by their lengths, form chains, and the shortest contact between those is Ba–Ba at 4.31 Å.", "The magnetic order is undecided, since no order with opposed spins was tried.", "The Ba–Ba contact of 4.31 Å isn't counted as a bond, but is at most 5% longer than the bonds in Ba metal, so the crystal's bonding may well be three-dimensional after all."]}, "run_times": {"relaxation_and_ground_state": ["The learned potential PET-OMat, first guess at the structure, which DFT may not use (11 atoms): 10 s on 4 vCPUs (AMD EPYC).", "r²SCAN+rVV10 single point (11 atoms, 18 k-points, spin-polarised): 55 s on 4 vCPUs (AMD EPYC).", "r²SCAN+rVV10 single point, 3 runs (11 atoms, 90 k-points, light settings): from 10 s to 31 s (spin-polarised) on 16 vCPUs (AMD EPYC), summing to 72 s.", "r²SCAN+rVV10 relaxation, 4 runs (11 atoms): from 23 s (180 k-points, 2 steps) to 83 s (84 k-points, spin-polarised, 6 steps) on 16 vCPUs (AMD EPYC), summing to 3.5 min.", "r²SCAN+rVV10 single point with band energies (11 atoms, 180 k-points, bands at 140 k-points, spin-polarised): 1.9 min on 16 vCPUs (AMD EPYC).", "Together these used 1.8 vCPU-hours."]}}